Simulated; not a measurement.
{"formula": "Ir3Pt", "space_group": "R-3m", "property": "orbital make-up of the electronic states", "method": {"name": "r²SCAN, with Löwdin's projections of the states", "program": "our DFT code", "known_error": "In our tests on 61 crystals, our DFT code and VASP agreed within 0.05 eV on a centre and 1 point on a share nine times in ten, but another choice of orbitals often changes a share by 10 to 60% of itself, and typically moves a centre by 0.1 eV, or by 0.3 for an early metal's d and 0.7 for a metal's p."}, "notes": ["Our DFT code projects the states on free atoms' orbitals, made orthogonal by Löwdin's method, and our own script averages over energy, so counts and shares are approximate.", "A shell's centre is the mean energy of the middle 80% of its filled states, over all its element's atoms, and its marks are the means around their 10% and 90% points. Its count includes its share of the bonds, so a formally empty shell has one too.", "Energies are from the Fermi level, and states are counted down to −12 eV. A shell may have gaps between its marks, so its centre is a mean and needn't be a level. Weight in a distant band can pull a mark far out, and the centre too.", "Densities of states are of both spins, and are converged to about 5%, except beside narrow peaks and in dips. Those at the Fermi level are averaged over about 0.1 eV, so beside a steep edge they take in its tail.", "The rest of the states lies in shells that aren't named, such as most elements' outer s, or in no orbital, as between the atoms. Most metals' empty p shells aren't projected on, so their neighbours' counts and shares take in part of that weight.", "These states are calculated without spin–orbit coupling, which would split Ir 5d and Pt 5d."], "caution": "The crystal's structure or ground state is in some doubt; see the notes after the results.", "values": {"filled_shells": {"Ir 5d": {"electrons_per_atom": 7.8, "centre_eV": -3.92, "lower_mark_eV": -7.0, "upper_mark_eV": -0.9}, "Pt 5d": {"electrons_per_atom": 8.9, "centre_eV": -3.98, "lower_mark_eV": -6.8, "upper_mark_eV": -1.0}}, "states_at_the_fermi_level_per_eV_per_atom": 1.04, "mean_states_per_eV_per_atom_in_ranges_from_the_fermi_level": {"−1.5 to 0 eV": 0.93, "−0.3 to 0 eV": 0.91, "0 to 0.3 eV": 1.17, "0 to 1.5 eV": 0.97}, "shares_at_the_fermi_level_percent": {"Ir 5d": 70, "Pt 5d": 24, "the rest": 5}, "states_at_the_fermi_level_per_eV_per_atom_of_its_element": {"Ir 5d": 0.97, "Pt 5d": 1.02}}, "structure": {"cell": {"a": 2.736, "c": 26.802}, "sites": [["Ir", "3a", 0, 0, 0], ["Ir", "6c", 0, 0, 0.2521], ["Pt", "3b", 0, 0, 0.5]], "relaxed_in": "r²SCAN", "starting_structure": "a calculated one from the Alexandria database"}, "ground_state": {"method": "r²SCAN", "program": "our DFT code", "energy_above_hull_meV_per_atom": 35, "magnetic_order": "none"}, "notes_on_the_results": {"notes": ["Within 1.5 eV of the Fermi level the density of states, per eV and atom and averaged over about 0.1 eV, is highest (1.22) at +0.40 eV. Within 1.5 eV of the Fermi level it is lowest (0.29) at the upper end of that range.", "The remaining notes are on the crystal's structure and ground state.", "Learned potentials relaxed some other structures of this formula and put them higher, and DFT didn't calculate them, so one may still be lower."]}, "run_times": {"this_property": ["Our DFT code, r²SCAN single point with density of states (4 atoms, 15×15×15 k-mesh, 28×28×28 k-mesh for the density of states): 23 s on 16 vCPUs (AMD EPYC)."]}}